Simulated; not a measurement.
{"formula": "BaMgO2", "space_group": "Cmcm", "property": "refractive index and optical absorption", "method": {"name": "r²SCAN by independent particles, moved to HSE06's gap, without excitons, local fields, phonons or spin–orbit coupling", "program": "dft", "known_error": "In our tests on 54 crystals with direct gaps over 1.2 eV, it missed the refractive index measured below the gap by 3% on average, while Abbe numbers were about a quarter too high, and absorption near the edge was often only half the measured."}, "notes": ["The onsets rest on HSE06's gap, which is too narrow in such oxides, and leave out excitons, which lower a real edge and so take back some of that error: little of it in MgO, and more than all of it in cubic Li₂O.", "Coordinates of k are in the reciprocal axes of the conventional cell.", "The remaining notes are on the crystal's structure and ground state.", "The gap in r²SCAN is typically 20 to 30% too narrow, by our tests."], "caution": "The crystal's structure or ground state is in some doubt; see the notes after the results.", "values": {"refractive_index_at_long_wavelengths": 1.85, "electronic_permittivity": 3.41, "refractive_index_at_589_nm": 1.88, "refractive_index_at_589_nm_by_polarisation": {"along a": 1.88, "along b": 1.89, "along c": 1.87}, "birefringence_at_long_wavelengths": 0.022, "birefringence_at_589_nm": 0.023, "abbe_number": 40, "onset_of_direct_absorption_at_1_per_μm_eV": 5.41, "onset_above_band_gap_eV": 0.73, "onset_of_direct_absorption_at_10_per_μm_eV": 6.02, "direct_absorption_at_589_nm_per_μm": 0, "efficiency_of_an_ideal_solar_cell_0.5_μm_thick_by_direct_absorption_percent": 0.0}, "structure": {"cell": {"a": 3.484, "b": 12.075, "c": 5.985}, "sites": [["Ba", "4c", 0, 0.3717, 0.25], ["Mg", "4c", 0, 0.1039, 0.25], ["O", "4a", 0, 0, 0], ["O", "4c", 0, 0.6887, 0.25]], "relaxed_in": "r²SCAN", "starting_structure": "a calculated one from the Open Quantum Materials Database"}, "ground_state": {"method": "r²SCAN", "program": "dft", "energy_above_hull_meV_per_atom": 72, "magnetic_order": "none"}, "notes_on_the_results": {"notes": ["Every transition is moved up by 0.95 eV, which makes the least direct gap 4.82 eV, as in HSE06. The band gap in HSE06 is 4.68 eV, and without phonons nothing is absorbed between the two.", "The transition across r²SCAN's least direct gap, at the zone-boundary point k = (0, 1, 0), is weak: its Kane energy 2|p|²/m is 0.12 eV, as a mean over polarisations (0.00 along a, 0.00 along b and 0.36 along c). The first transition at that point whose mean Kane energy is 1 eV or more lies 1.83 eV higher.", "Direct absorption that is under 1 per μm, but can still matter in a thick piece, begins at the least direct gap of 4.82 eV.", "Some polarisation reaches 1 per μm at 5.39 eV, and at 5.59 eV all of them do, a spread of 0.20 eV. By axis, it is first reached at 5.59 eV along a, 5.41 eV along b and 5.39 eV along c.", "Up to 12 eV, the mean ε₂, smoothed, has a peak of 5.5 at 8.3 eV.", "The remaining notes are on the crystal's structure and ground state.", "The crystal's relaxation began in space group Pnma with 16 atoms in the primitive cell, and ended within 0.03 Å of the higher symmetry of space group Cmcm.", "Another structure of this formula, one from the Materials Project in space group P3_121, lies 17 meV per atom below the crystal."]}, "run_times": {"this_property": ["HSE06 single point with band energies (8 atoms, 48 k-points, bands at 1 k-point): 12 s on 16 vCPUs (AMD EPYC).", "r²SCAN single point with independent-particle optics, 2 runs (8 atoms, 144 k-points): 10 s (1 k-point for the optics, 26 empty bands) and 3.7 min (37 empty bands) on 4 vCPUs (AMD EPYC).", "Together these used 19 vCPU-minutes."]}}